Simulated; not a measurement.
{"property": "core-level binding energies and their shifts (XPS)", "surface": "bare W(110)", "species": "HfCp2Cl2 (dichlorobis(cyclopentadienyl)hafnium), after a reaction on the surface. It is split into C10H9ClHf (bonded to the surface's W), H (bonded to the surface's W) and Cl (bonded to the surface's W). Within the adsorbate 1 Hf–Cl and 1 C–H bonds opened.", "structure_from": "r²SCAN+rVV10 in our DFT code relaxed it, after a search with a learned potential. That search was for the whole adsorbate and met this product on the way, so other products may lie lower, and the barrier to it wasn't calculated. In that functional it lies at -3.89 eV from the clean slab and the free adsorbate.", "series": ["Core levels of the products of the adsorption of compounds of Hf on bare W(110), changing the ligands", "Core levels of the products of the adsorption of HfCp2Cl2 on the close-packed faces of bare metals, changing the metal", "Core levels of the products of the adsorption of HfCp2Cl2 on the metals, nitrides and oxides that meet in selective deposition, changing the surface"], "slab": "The slab was cut from the bulk crystal, with 4 atomic layers. The lowest 2 are held at the bulk's places. Here its cell has 64 W, Hf, 10 C, 10 H and 2 Cl in all, on 1.13 nm², which makes 0.88 of the added species per nm².", "definition": "A binding energy is the energy that takes one electron out of that atom's core shell, with the other electrons relaxed and the nuclei held, as in the main line of an X-ray photoelectron spectrum (XPS). It counts from the Fermi level. For a shift from a gas, the clean face's work function is added. A shift is this line less the other, so that a positive one is a higher binding energy. Its initial-state part is the change in the depth of the shell's Kohn–Sham level without a hole, and its final-state part is the rest, which is negative where the hole is better screened. Satellites, multiplets and vibrations are left out.", "method": "Plane-wave PAW DFT in VASP 6.6.1, in r²SCAN, RPBE and PBEsol, all on that one structure, with a cutoff of 450 eV, real-space projectors, Gaussian smearing of 0.15 eV, a Γ-centred 3×3 mesh, and the Coulomb kernel cut off across the vacuum. The PAW files are W_sv_GW, Hf_sv_GW, C, H and Cl_GW. Each energy is the difference of two self-consistent total energies, with and without the hole (ΔSCF). The hole is spherical and has no spin, and the rest of the core is frozen. The runs have no spin. The electron goes to the Fermi level. Our own classical correction, for a charge and its mirror image with the calculated dipole, takes out the repulsion of the hole's periodic images. Charges are Bader's, from critic2, and count the hole's own. They're only a rough guide to a shift, since a hole makes its atom's basin swell, and the border between two atoms of one element moves easily. So a species' gain of Bader electrons overstates what the hole draws from the slab, most of all where its atom is bonded to the surface. A bond here is a distance within about 0.4 Å of the sum of two covalent radii.", "scale": "The calculation gives only differences, so each functional is made to match one measured line of each element, which no shift depends on: Hf 4f7/2 at 14.2 eV from the Fermi level in hafnium (as given by the X-Ray Data Booklet); Cl 2p3/2 at 207.39 eV in HCl gas (as given by Beach, 1985); C 1s at 290.84 eV in CH4 gas (as given by Wang and Chong, 2025); W 4f7/2 at 31.4 eV from the Fermi level in tungsten (as given by the X-Ray Data Booklet).", "known_errors": "Our lab check was on faces of metals, clean and with atoms or small molecules. r²SCAN missed 19 measured shifts of the substrate's own top atoms by 0.07 eV on average, or 20% of their mean size (RPBE by 0.06 eV and PBEsol by 0.06 eV), and by 0.1 at most, and had the right sign in 15 of the 15 of 0.2 eV or more. It missed 34 binding energies by 0.20 eV on average, or 0.05% (RPBE by 0.26 eV and PBEsol by 0.27 eV), and by 0.7 at most. In a change of those from one species or surface to another it missed by 0.29 eV, or 23% of the changes' mean size. That met our own marks. It had no case like this one, with such a species on this sort of substrate, so these values' errors may be larger. A transition metal's own line in a compound is less sure: r²SCAN missed 6 measured shifts of Ti, Cr, Fe and Co between gases by 0.45 eV on average, or 18% (HSE06 by 0.30 eV). The scale of Hf is set in a metallic crystal, and carries over to other materials less well. On such scales r²SCAN's binding energies of gases were off from measurements by -0.1 to +0.1 eV for Sn, -1.2 to -0.3 eV for Ti, -1.1 to -0.3 eV for Cr, +0.3 to +0.4 eV for Fe and +0.2 to +0.9 eV for Co (at most 0.3%), and no other element was tested. A distance between such a line and another element's has that error too, and shifts between like compounds should be surer. On the molecules by which we chose the PAW files, r²SCAN's shifts differed on average from those of all-electron PySCF, whose whole core relaxes, by 0.04 eV for Hf (2%; 3 molecules; 0.25 eV in the final-state part alone), 0.09 eV for Cl (3%; 7 molecules; 0.03 eV in the final-state part alone), 0.05 eV for C (1%; 10 molecules; 0.03 eV in the final-state part alone) and 0.07 eV for W (1%; 4 molecules; 0.03 eV in the final-state part alone). In tests on Al, Cu or Ru, a line moved by 0.02 eV on average and 0.07 at most with the holes twice as far apart, at the same coverage (6 holes, in PBEsol); by 0.01 eV on average and 0.02 at most with a finer k-mesh (6 holes, in PBEsol); by 0.04 eV on average and 0.14 at most with a cutoff of 600 eV and exact projectors (6 holes, in r²SCAN). At the top of a tall species the holes' distance moved one by 0.11 eV. No thicker slab of a metal was tested. No shift of a surface species from a free molecule was checked against measurements, and such a one also has the error of the face's vacuum level. The lines are for this coverage, and include the field of the species in the other cells. In three PBEsol tests outside metals, a quarter of the coverage moved a line by 0.14 to 0.37 eV, or 14 to 27% of the species' change to the vacuum level. A line also depends on its structure: bonds 0.02 Å shorter moved one molecule's Hf 4f by 0.22 eV.", "not_calculated": "The lines of 3 further sorts of atom in or beside the species.", "substrate": {"about": "Its own lines are of a hole in a supercell of 64 atoms of the bulk crystal, at the slab's calculated lattice. The scales' crystals have lattices of their own, so even a pure metal's line can differ a little from the one that sets its scale.", "binding_energy_eV": {"W 4f7/2": {"r²SCAN": 31.39, "RPBE": 31.39, "PBEsol": 31.39}}, "clean_face's_work_function_eV": {"r²SCAN": 4.92, "RPBE": 4.68, "PBEsol": 4.92}, "work_function_with_the_species_in_r²SCAN_eV": 3.26}, "lines": [{"line": "Hf 4f7/2", "atom": "Hf1", "which_is": "Hf in C10H9ClHf, bonded to 10 C and Cl, and to 3 W of the surface", "atoms_like_it_with_itself": 1, "bond_lengths_ang": {"C": "2.41 to 2.56", "Cl": [2.62], "surface W": [2.98, 3.02, 3.32]}, "height_over_the_clean_face's_outermost_heavy_atom_ang": 2.6, "binding_energy_eV": {"r²SCAN": 15.46, "RPBE": 15.36, "PBEsol": 15.31}, "shifts": [{"from": "free HfCp2Cl2's Hf bonded to 2 Cl and 10 C", "eV": {"r²SCAN": -1.83, "RPBE": -1.89, "PBEsol": -1.72}, "initial-state_part_in_r²SCAN_eV": 0.74, "final-state_part_in_r²SCAN_eV": -2.57}], "in_r²SCAN": {"bader_charge_without_and_with_the_hole_e": [1.8, 1.43], "species'_gain_of_bader_electrons_with_the_hole": 1.15, "correction_for_the_hole's_images_already_included_eV": 0.0}}, {"line": "Cl 2p3/2", "atom": "Cl2", "which_is": "Cl, bonded to 3 W of the surface", "atoms_like_it_with_itself": 1, "bond_lengths_ang": {"surface W": [2.52, 2.56, 2.62]}, "height_over_the_clean_face's_outermost_heavy_atom_ang": 1.9, "binding_energy_eV": {"r²SCAN": 199.72, "RPBE": 199.74, "PBEsol": 199.77}, "shifts": [{"from": "free HfCp2Cl2's Cl bonded to Hf", "eV": {"r²SCAN": 0.45, "RPBE": 0.28, "PBEsol": 0.41}, "initial-state_part_in_r²SCAN_eV": 3.18, "final-state_part_in_r²SCAN_eV": -2.73}], "in_r²SCAN": {"bader_charge_without_and_with_the_hole_e": [-0.66, -0.14], "species'_gain_of_bader_electrons_with_the_hole": 0.55, "correction_for_the_hole's_images_already_included_eV": 0.0}}, {"line": "C 1s", "atom": "C3", "which_is": "C in C10H9ClHf, bonded to 2 C and Hf, and to 2 W of the surface", "atoms_like_it_with_itself": 1, "bond_lengths_ang": {"C": [1.44, 1.47], "Hf": [2.5], "surface W": [2.26, 2.37]}, "height_over_the_clean_face's_outermost_heavy_atom_ang": 1.9, "binding_energy_eV": {"r²SCAN": 284.23, "RPBE": 284.27, "PBEsol": 284.44}, "shifts": [{"from": "free HfCp2Cl2's C bonded to H, 2 C and Hf", "eV": {"r²SCAN": -1.39, "RPBE": -1.47, "PBEsol": -1.26}, "initial-state_part_in_r²SCAN_eV": 1.45, "final-state_part_in_r²SCAN_eV": -2.84}], "in_r²SCAN": {"bader_charge_without_and_with_the_hole_e": [-0.49, -1.27], "species'_gain_of_bader_electrons_with_the_hole": 0.91, "correction_for_the_hole's_images_already_included_eV": 0.0}}, {"line": "Cl 2p3/2", "atom": "Cl4", "which_is": "Cl in C10H9ClHf, bonded to Hf, and to 2 W of the surface", "atoms_like_it_with_itself": 1, "bond_lengths_ang": {"Hf": [2.62], "surface W": [2.63, 2.69]}, "height_over_the_clean_face's_outermost_heavy_atom_ang": 2.3, "binding_energy_eV": {"r²SCAN": 199.44, "RPBE": 199.45, "PBEsol": 199.49}, "shifts": [{"from": "free HfCp2Cl2's Cl bonded to Hf", "eV": {"r²SCAN": 0.17, "RPBE": 0.0, "PBEsol": 0.13}, "initial-state_part_in_r²SCAN_eV": 2.77, "final-state_part_in_r²SCAN_eV": -2.6}], "in_r²SCAN": {"bader_charge_without_and_with_the_hole_e": [-0.68, -0.12], "species'_gain_of_bader_electrons_with_the_hole": 0.62, "correction_for_the_hole's_images_already_included_eV": 0.0}}, {"line": "C 1s", "atom": "C5", "which_is": "C in C10H9ClHf, bonded to H, 2 C and Hf, and to W of the surface", "atoms_like_it_with_itself": 2, "bond_lengths_ang": {"H": [1.12], "C": [1.42, 1.43], "Hf": [2.47], "surface W": [2.65]}, "height_over_the_clean_face's_outermost_heavy_atom_ang": 2.8, "binding_energy_eV": {"r²SCAN": 284.75, "RPBE": 284.73, "PBEsol": 284.82}, "shifts": [{"from": "free HfCp2Cl2's C bonded to H, 2 C and Hf", "eV": {"r²SCAN": -0.88, "RPBE": -1.02, "PBEsol": -0.88}, "initial-state_part_in_r²SCAN_eV": 1.54, "final-state_part_in_r²SCAN_eV": -2.42}], "in_r²SCAN": {"bader_charge_without_and_with_the_hole_e": [-0.32, -1.3], "species'_gain_of_bader_electrons_with_the_hole": 0.76, "range_of_the_like_atoms'_initial-state_shifts_from_this_one_eV": [0.0, 0.15], "correction_for_the_hole's_images_already_included_eV": -0.01}}, {"line": "C 1s", "atom": "C6", "which_is": "C in C10H9ClHf, bonded to H, 2 C and Hf", "atoms_like_it_with_itself": 7, "bond_lengths_ang": {"H": [1.08], "C": [1.41, 1.42], "Hf": [2.55]}, "height_over_the_clean_face's_outermost_heavy_atom_ang": 4.5, "doubt": "The hole draws much of an electron from the slab, although it lies over 4 Å above the surface. That state may be weak in a spectrum, whose main line would then lie higher.", "binding_energy_eV": {"r²SCAN": 285.04, "RPBE": 284.99, "PBEsol": 285.06}, "shifts": [{"from": "free HfCp2Cl2's C bonded to H, 2 C and Hf", "eV": {"r²SCAN": -0.58, "RPBE": -0.76, "PBEsol": -0.64}, "initial-state_part_in_r²SCAN_eV": 1.36, "final-state_part_in_r²SCAN_eV": -1.94}], "in_r²SCAN": {"bader_charge_without_and_with_the_hole_e": [-0.15, -1.29], "species'_gain_of_bader_electrons_with_the_hole": 0.8, "range_of_the_like_atoms'_initial-state_shifts_from_this_one_eV": [-0.13, 0.2], "correction_for_the_hole's_images_already_included_eV": -0.04}}, {"line": "W 4f7/2", "atom": "W7", "which_is": "surface W bonded to 2 H and 10 W, and to C and Hf of the species", "atoms_like_it_with_itself": 1, "bond_lengths_ang": {"H": [2.16, 2.17], "W": "2.72 to 3.25", "species C": [2.65], "species Hf": [3.32]}, "height_over_the_clean_face's_outermost_heavy_atom_ang": 0.1, "binding_energy_eV": {"r²SCAN": 31.42, "RPBE": 31.41, "PBEsol": 31.42}, "shifts": [{"from": "the substrate's own line", "eV": {"r²SCAN": 0.03, "RPBE": 0.02, "PBEsol": 0.03}, "initial-state_part_in_r²SCAN_eV": 0.19, "final-state_part_in_r²SCAN_eV": -0.16}], "in_r²SCAN": {"bader_charge_without_and_with_the_hole_e": [0.14, -0.43], "correction_for_the_hole's_images_already_included_eV": 0.0}}, {"line": "W 4f7/2", "atom": "W8", "which_is": "surface W bonded to H and 10 W, and to C and Hf of the species", "atoms_like_it_with_itself": 1, "bond_lengths_ang": {"H": [1.86], "W": "2.68 to 3.27", "species C": [2.37], "species Hf": [2.98]}, "height_over_the_clean_face's_outermost_heavy_atom_ang": 0.1, "binding_energy_eV": {"r²SCAN": 31.27, "RPBE": 31.28, "PBEsol": 31.28}, "shifts": [{"from": "the substrate's own line", "eV": {"r²SCAN": -0.12, "RPBE": -0.11, "PBEsol": -0.11}, "initial-state_part_in_r²SCAN_eV": -0.08, "final-state_part_in_r²SCAN_eV": -0.04}], "in_r²SCAN": {"bader_charge_without_and_with_the_hole_e": [0.25, -0.34], "correction_for_the_hole's_images_already_included_eV": 0.0}}, {"line": "W 4f7/2", "atom": "W9", "which_is": "surface W bonded to 10 W, and to Cl and Hf of the species", "atoms_like_it_with_itself": 1, "bond_lengths_ang": {"W": "2.68 to 3.27", "species Cl": [2.63], "species Hf": [3.02]}, "height_over_the_clean_face's_outermost_heavy_atom_ang": 0.0, "binding_energy_eV": {"r²SCAN": 31.21, "RPBE": 31.23, "PBEsol": 31.24}, "shifts": [{"from": "the substrate's own line", "eV": {"r²SCAN": -0.18, "RPBE": -0.16, "PBEsol": -0.15}, "initial-state_part_in_r²SCAN_eV": -0.05, "final-state_part_in_r²SCAN_eV": -0.13}], "in_r²SCAN": {"bader_charge_without_and_with_the_hole_e": [0.01, -0.58], "correction_for_the_hole's_images_already_included_eV": 0.0}}, {"line": "W 4f7/2", "atom": "W10", "which_is": "surface W bonded to H and 10 W, and to Cl of the species", "atoms_like_it_with_itself": 1, "bond_lengths_ang": {"H": [1.98], "W": "2.68 to 3.25", "species Cl": [2.52]}, "height_over_the_clean_face's_outermost_heavy_atom_ang": 0.0, "binding_energy_eV": {"r²SCAN": 31.35, "RPBE": 31.35, "PBEsol": 31.35}, "shifts": [{"from": "the substrate's own line", "eV": {"r²SCAN": -0.04, "RPBE": -0.04, "PBEsol": -0.04}, "initial-state_part_in_r²SCAN_eV": 0.09, "final-state_part_in_r²SCAN_eV": -0.13}], "in_r²SCAN": {"bader_charge_without_and_with_the_hole_e": [0.24, -0.33], "correction_for_the_hole's_images_already_included_eV": 0.0}}], "agreement_of_the_functionals": {"shifts_whose_sign_they_agree_on": 7, "shifts_whose_sign_they_disagree_on": 0, "other_shifts_within_0.1_eV_of_zero_in_one_or_more": 3, "their_mean_span": "0.11 eV, or 19% of the shifts' mean size"}, "clean_face's_top_atoms'_binding_energies_in_r²SCAN_eV": ["W bonded to 10 W, 0.0 Å deep: 31.16", "W bonded to 14 W, 2.2 Å deep: 31.40"], "structure": {"about": "In Å, with z along the outward normal. The atoms with lines are numbered, and the rest of the species and the slab's nearest atoms follow.", "cell_ang": [[10.951, 0.0, 0.0], [-3.65, 10.325, 0.0], [0.0, 0.0, 23.0]], "atoms": ["Hf1 0.00 0.00 0.00", "Cl2 -1.35 4.87 -0.62", "C3 2.29 0.72 -0.70", "Cl4 -0.62 -2.53 -0.22", "C5 -2.15 1.21 0.21", "C6 -1.67 -0.26 1.90", "W7 -1.89 1.25 -2.43", "W8 0.88 1.35 -2.50", "W9 -1.01 -1.32 -2.52", "W10 0.00 3.90 -2.51", "C 2.07 -0.84 1.06", "C 2.28 -0.71 -0.33", "C 2.03 1.40 0.55", "C 1.95 0.47 1.60", "H 2.09 -1.77 1.62", "H 2.77 -1.61 -0.87", "H 1.93 2.47 0.63", "H 1.82 0.71 2.64", "C -0.97 0.94 2.16", "C -1.24 1.84 1.11", "C -2.43 -0.08 0.72", "H -1.65 -1.16 2.51", "H -0.34 1.13 3.01", "H -0.86 2.85 1.02", "H -2.78 1.76 -0.54", "H -3.08 -0.82 0.26", "H -0.29 2.29 -1.39", "W 1.76 -1.29 -2.57", "W 3.56 1.32 -2.47", "W -6.41 -1.30 -2.59", "W -0.98 6.49 -2.57", "W -2.84 3.92 -2.55", "W -0.09 -3.83 -2.52", "W 2.68 3.91 -2.57", "W -1.89 -2.58 -4.73", "W 0.85 5.19 -4.73", "W 1.78 2.61 -4.72", "W -0.97 2.60 -4.69", "W -3.73 -1.29 -2.58", "W -2.78 0.01 -4.71", "W -0.06 0.03 -4.71", "W -4.64 1.30 -2.58", "W 1.76 6.47 -2.56", "W 0.84 -2.57 -4.73", "W -2.83 -3.87 -2.59", "W 2.67 0.03 -4.72", "W -1.89 5.18 -4.71", "W -3.70 2.59 -4.72"]}, "run_times": ["the ground state of a slab in VASP, in PBEsol and then RPBE and then r²SCAN (87 atoms): 6,106 s on 16 vCPUs (Intel Xeon).", "a core hole of a slab in VASP, in PBEsol and then RPBE and then r²SCAN, 10 runs (87 atoms): 5,036 to 9,974 s each on 16 vCPUs (AMD EPYC, Intel Xeon)."]}